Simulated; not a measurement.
{"formula": "NbN2F5", "space_group": "Imm2", "property": "dielectric response", "method": {"name": "r²SCAN perturbation theory for the field, and r²SCAN+rVV10 finite displacements for the vibrations, at 0 K", "program": "dft", "known_error": "In our tests against measurements, in r²SCAN, electronic permittivities under 5, in transition metals' compounds, were typically 10% off (4 crystals), and static ones under 20 were 4% off (85, mostly measured at room temperature)."}, "notes": ["The indices and the reflectance, at normal incidence, hold well below the gap and above the vibrations, and the polarisability is by Clausius and Mossotti's relation. A single permittivity is a mean over directions, and the single index and the reflectance follow from the mean electronic permittivity. The principal indices are listed lowest first, and the birefringence is their spread.", "Tensors have x along a and y in the plane of a and b, and a Born tensor is that of the atom at its site's listed position, with a row for each direction of the field. An element's sites are numbered in the structure's order.", "The listed frequencies are harmonic, at Γ and transverse, with each degenerate set given once. Stability away from Γ wasn't calculated.", "The static permittivity is for a cell that keeps its shape, so it leaves out any part from a piezoelectric strain.", "The remaining notes are on the crystal's structure and ground state.", "The gap of a halide in r²SCAN+rVV10 is typically 25 to 35% too narrow, by our tests."], "caution": "Some of these results are doubtful; see the notes after them.", "values": {"static_permittivity": 3.59, "electronic_permittivity": 2.08, "ionic_permittivity": 1.51, "refractive_index": 1.44, "principal_refractive_indices": [1.418, 1.431, 1.477], "birefringence": 0.058, "reflectance_below_the_gap": 0.033, "electronic_polarisability_Å3_per_formula_unit": 8.1, "static_permittivity_tensor": [[3.4, 0, 0], [0, 2.9, 0], [0, 0, 4.46]], "electronic_permittivity_tensor": [[2.18, 0, 0], [0, 2.05, 0], [0, 0, 2.01]], "born_charges_e": [{"site": "Nb", "mean": 4.93, "tensor": [[5.06, 0, 0], [0, 4.75, 0], [0, 0, 4.99]]}, {"site": "N", "mean": 0.01, "tensor": [[-0.02, 0, -0.02], [0, 0.05, 0], [0, 0, 0.01]]}, {"site": "F1", "mean": -1.19, "tensor": [[-0.46, 0, 0], [0, -0.36, 0], [0, 0, -2.76]]}, {"site": "F2", "mean": -0.94, "tensor": [[-1.14, -0.62, 0.18], [-0.62, -1.12, 0.2], [0.1, 0.11, -0.56]]}], "infrared_active_frequencies_cm-1": [87, 94, 102, 115, 177, 184, 188, 192, 199, 247, 249, 307, 557, 669, 669, 714, 2416], "permittivity_that_each_adds": [0.09, 0.06, 0.0, 0.0, 0.04, 0.0, 0.05, 0.01, 0.53, 0.09, 0.08, 0.0, 0.22, 0.17, 0.16, 0.01, 0.0], "other_optical_frequencies_cm-1": [61, 84, 149, 636], "highest_polar_longitudinal_frequency_cm-1": 2416}, "structure": {"cell": {"a": 7.185, "b": 8.498, "c": 4.198}, "sites": [["Nb", "2a", 0, 0, 0], ["N", "4c", 0.4239, 0, 0.4026], ["F", "2a", 0, 0, 0.4517], ["F", "8e", 0.1786, 0.152, 0.912]], "relaxed_in": "r²SCAN+rVV10", "starting_structure": "a calculated one from the Alexandria database"}, "ground_state": {"method": "r²SCAN+rVV10", "program": "dft", "energy_above_hull_meV_per_atom": 61, "magnetic_order": "none"}, "notes_on_the_results": {"notes": ["Of the 1.51 that the ions add to the mean permittivity, 0.53 comes from the vibration at 199 cm⁻¹ (kinetic energy 66% F and 31% Nb), 0.22 from that at 557 cm⁻¹ (89% F and 11% Nb) and 0.17 from that at 669 cm⁻¹ (72% F and 28% Nb). The polar vibrations' mean frequency, weighted by what each adds and taken over inverse squares, is 196 cm⁻¹.", "The lowest optical vibration's kinetic energy is 99% F, and the highest one's 100% N.", "The stiffness against its softest strain is too small, or too uncertain, to tell whether the structure is mechanically stable."]}, "run_times": {"this_property": ["r²SCAN+rVV10 finite-difference Γ-point phonons with their ground state (8 atoms, 80 k-points): 57 s on 16 vCPUs (Intel Xeon).", "r²SCAN DFPT permittivity and Born charges with their ground state (8 atoms, 80 k-points, further k-points of its own for the field's response): 24 s on 4 vCPUs (Intel Xeon).", "Together these used 17 vCPU-minutes."]}}